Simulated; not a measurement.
{"formula": "CaMgZn", "space_group": "Cmcm", "property": "orbital make-up of the electronic states", "method": {"name": "r²SCAN, with Löwdin's projections of the states", "program": "our DFT code", "known_error": "In our tests on 61 crystals, our DFT code and VASP agreed within 0.05 eV on a centre and 1 point on a share nine times in ten, but another choice of orbitals often changes a share by 10 to 60% of itself, and typically moves a centre by 0.1 eV, or by 0.3 for an early metal's d and 0.7 for a metal's p."}, "notes": ["Our DFT code projects the states on free atoms' orbitals, made orthogonal by Löwdin's method, and our own script averages over energy, so counts and shares are approximate.", "A shell's centre is the mean energy of the middle 80% of its filled states, over all its element's atoms, and its marks are the means around their 10% and 90% points. Its count includes its share of the bonds, so a formally empty shell has one too.", "In our tests against measurement (in arXiv:1505.05245 and arXiv:2007.11150), r²SCAN put the d states of Zn and Cd 1.6 to 3.2 eV too high.", "Energies are from the Fermi level, and states are counted down to −17 eV. A shell may have gaps between its marks, so its centre is a mean and needn't be a level. Weight in a distant band can pull a mark far out, and the centre too.", "Densities of states are of both spins, and are converged to about 5%, except beside narrow peaks and in dips. Those at the Fermi level are averaged over about 0.1 eV, so beside a steep edge they take in its tail.", "The empty d shell of Ca is projected on for the shares, and not for the counts.", "The d shell of Ca is wide enough to take in part of the neighbours' states, so its weight at the Fermi level can be too high."], "caution": "Some of these results are doubtful; see the notes after them.", "structure": {"cell": {"a": 4.533, "b": 10.941, "c": 5.933}, "sites": [["Ca", "4c", 0, 0.2942, 0.25], ["Mg", "4a", 0, 0, 0], ["Zn", "4c", 0, 0.5867, 0.25]], "relaxed_in": "r²SCAN", "starting_structure": "a calculated one from the Alexandria database"}, "values": {"filled_shells": {"Zn 3d": {"electrons_per_atom": 10.0, "centre_eV": -7.35, "lower_mark_eV": -7.4, "upper_mark_eV": -7.3}}, "states_at_the_fermi_level_per_eV_per_atom": 0.65, "mean_states_per_eV_per_atom_in_ranges_from_the_fermi_level": {"−1.5 to 0 eV": 0.46, "−0.3 to 0 eV": 0.52, "0 to 0.3 eV": 0.58, "0 to 1.5 eV": 0.63}, "shares_at_the_fermi_level_percent": {"Ca 3d": 41, "the rest": 59}, "states_at_the_fermi_level_per_eV_per_atom_of_its_element": {"Ca 3d": 0.79, "Zn 3d": 0.006}}, "ground_state": {"method": "r²SCAN", "program": "our DFT code", "energy_above_hull_meV_per_atom": 32, "magnetic_order": "none"}, "notes_on_the_results": {"notes": ["Within 1.5 eV of the Fermi level the density of states, per eV and atom and averaged over about 0.1 eV, is highest (0.77) at +0.95 eV. Within 1.5 eV of the Fermi level it is lowest (0.36) at −1.35 eV.", "The rest of the states lies in shells that aren't named, such as most elements' outer s, or in no orbital, as between the atoms. At the Fermi level it is so large that the named shells are a poor description. Most metals' empty p shells aren't projected on, so their neighbours' counts and shares take in part of that weight.", "The remaining notes are on the crystal's structure and ground state.", "Another structure of this formula, one from Alexandria in space group Pnma, lies 14 meV per atom below the crystal."]}, "run_times": {"this_property": ["Our DFT code, r²SCAN single point with density of states, 2 runs (6 atoms, 486 k-points, 2,816-point k-mesh for the density of states): 12 to 14 s each on 16 vCPUs (Intel Xeon).", "Of these, the runs added for the analysis of the shells (methods run: r²SCAN) used 3.7 vCPU-minutes.", "Of these, the runs added for the analysis of the Fermi level (methods run: r²SCAN) used 3.2 vCPU-minutes.", "A calculation may also rest on runs that weren't added for it."]}}